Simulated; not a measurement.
{"formula": "Cs2KCd2Cl7", "space_group": "I4/mmm", "property": "effective masses", "method": {"name": "r²SCAN+rVV10 without spin–orbit coupling or phonons, as the bare bands' conductivity masses, averaged over each edge's carriers at 300 K", "program": "The DFT code and BoltzTraP2 26.3.1", "known_error": "In our tests against HSE06 with spin–orbit coupling, r²SCAN's mean masses were 8% off for the electrons of 12 semiconductors and 13% off for the holes of nine, which were mostly too light."}, "notes": ["A carrier's mass is the harmonic mean over directions.", "The distance to the next band is the least at one k-point, among the states within 0.1 eV of the edge.", "Values are capped at 50 mₑ. A heavier mass is only rough, and the interpolation's noise can make it far too light.", "Coordinates of k are in the reciprocal axes of the conventional cell.", "The remaining notes are on the crystal's structure and ground state.", "The gap of a halide in r²SCAN+rVV10 is typically 25 to 35% too narrow, by our tests."], "values": {"electron_mass_mₑ": 0.48, "electron_masses_by_direction_mₑ": {"in the ab plane": 0.35, "along c": 1.7}, "electron_density_of_states_mass_mₑ": 0.54, "effective_density_of_conduction_states_at_300_K_per_cm3": 9.9e+18, "conduction_bottom_at": "Γ", "distance_to_the_next_conduction_band_eV": 1.18, "hole_mass_mₑ": 2.0, "hole_masses_by_direction_mₑ": {"in the ab plane": 1.4, "along c": "over 50"}, "hole_density_of_states_mass_mₑ": 10, "effective_density_of_valence_states_at_300_K_per_cm3": 8e+20, "valence_top_at": "zone-boundary point k = (0.5, 0, 0.5)", "distance_to_the_next_valence_band_eV": 0.01}, "structure": {"cell": {"a": 5.198, "c": 26.935}, "sites": [["Cs", "4e", 0, 0, 0.1799], ["K", "2a", 0, 0, 0], ["Cd", "4e", 0, 0, 0.4032], ["Cl", "2b", 0, 0, 0.5], ["Cl", "4e", 0, 0, 0.3077], ["Cl", "8g", 0, 0.5, 0.0901]], "relaxed_in": "r²SCAN+rVV10", "starting_structure": "a calculated one from the Alexandria database"}, "ground_state": {"method": "r²SCAN+rVV10", "program": "dft", "energy_above_hull_meV_per_atom": 28, "magnetic_order": "none"}, "notes_on_the_results": {"notes": ["Holes, whose edge lies at the zone-boundary point k = (0.5, 0, 0.5): 1.36 mₑ in the ab plane and 78 along c, with a harmonic mean of 2.02. Their density-of-states mass, with all bands and valleys, is 10.0 mₑ. At the edge's own wavevector, the next band lies 0.21 eV lower. Among the states within 0.1 eV of the edge, that vertical distance falls to about 0.01 eV."]}, "run_times": {"this_property": ["r²SCAN+rVV10 single point with band energies, 2 runs (12 atoms, 25 k-points): 11 s (bands at 22 k-points) and 14 s (bands at 1 k-point) on 4 vCPUs (Intel Xeon).", "r²SCAN+rVV10 single point with band energies, 5 runs (12 atoms, 25 k-points): from 16 s (bands at 136 k-points) to 33 s (bands at 320 k-points) on 16 vCPUs (Intel Xeon), summing to 1.9 min.", "BoltzTraP2, band interpolation and Boltzmann transport (12 atoms, 8 bands, 515 irreducible k-points): 11 s on 4 vCPUs (AMD EPYC).", "Together these used 33 vCPU-minutes."]}}